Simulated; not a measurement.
{"stack_from_the_bottom_up": "Mo(110) | about 7.5 Cl atoms per nm² | Ru(0001)", "subject": "The electrical resistance and the adhesion of a join that holds foreign atoms, such as an etch, a precursor or the air leaves, as at the floor of a via in a chip's wiring.", "series": ["Mo(110) | about 7.5 Cl atoms per nm² | another conductor (what changes is that conductor, and with it the match of the lattices)", "Ru(0001) | about 7.5 Cl atoms per nm² | another conductor (what changes is that conductor, and with it the match of the lattices)", "About 7.5 foreign atoms per nm² between Mo(110) and Ru(0001) (what changes is their element)"], "method": {"structure": "Plane-wave PAW r²SCAN in our DFT code, at 0 K, with a smooth cutoff centred on 450 eV and no spin–orbit coupling. The slab has 156 atoms and 97 Å², with vacuum beyond it and a dipole correction. Its crystals share one plane lattice, at which each bulk was relaxed along the normal. Each lead's outer planes keep that bulk's spacing, and the upper ones move as one block. The rest was relaxed with 10 k-points in the plane and 0.2 eV of Gaussian smearing, without spin.", "search": "The learned potentials PET-MAD-XS and PET-MAD proposed forms, in 3,330 relaxations and short anneals. Those varied each crystal's translation and twin, the foreign atoms' places, and the number of each lead's atoms at its face (by whole formula units), which come from or go to its bulk. The first, independent searches ended 0.02, 0.08, 0.12 and 0.29 J/m² over PET-MAD's lowest, and others went on from their forms, so a lower one may well exist. r²SCAN relaxed 12 forms, and the lowest that kept both leads' crystals whole is given. The faces, their orientation and the repeat were chosen, and the foreign atoms were kept at the join and from forming a gas's molecules, so their loss wasn't tried.", "resistance": "Landauer transmission at zero bias between two semi-infinite perfect crystals, from plane-wave PAW DFT in our DFT code, in r²SCAN, PBEsol and LAK (the meta-GGA of Lebeda, Aschebrock and Kümmel), all on one structure. The junction's potential comes from a slab of 316 atoms, with about 15 Å or more of each crystal, k-points that span 38 Å or more, a Gaussian smearing of 0.1 eV and no search for lower electronic states. Each crystal's potential comes from a bulk run of its own. The plane waves fade out smoothly around 450 eV in r²SCAN, 390 eV in PBEsol and 570 eV in LAK. The conductance per area, G, is averaged over the electrons' energies at 300 K, with the atoms at rest, and is summed over 50 inequivalent k-points in r²SCAN, on a fixed mesh of 12×8. With G₁ and G₂ the perfect crystals' ballistic conductances, the specific resistance is 1/G − (1/G₁ + 1/G₂)/2, a formula that takes the arriving electrons' directions to be randomised. 1 fΩ m² is 10⁻¹⁵ Ω m².", "adhesion": "The work of separation is the least that was found for a cut at the join, with the foreign atoms free to take any place on either face, so a fast crack may need more. The leads' atoms only relax after each such move, though that can rebuild a face. None comes from or goes to the bulk on parting, so the faces keep any vacancies of the join. The potentials relaxed 936 partings, and r²SCAN their best 6. Those came from two independent searches, whose works differed by 0.04 J/m² (1.7%). They tried other places for the foreign atoms only in cuts that ran among them or within about a plane of the nearest, though then from any depth, and only relaxed the other cuts. Each half keeps the stack's plane lattice, and was shaken and relaxed by r²SCAN, with no other search for reconstructions. The energies are single points with 18 k-points and 0.15 eV of smearing, extrapolated to none, each with a search for lower electronic states, which tries other magnetic orders in r²SCAN only. PBEsol and RPBE use r²SCAN's structures, scaled evenly to their own mean volume of the two leads."}, "checks_and_errors": {"resistance": "This method missed its lab check. On sharp joins of 27 pairs of elemental metals, the main method differed from the resistances measured in cold, mostly sputtered multilayers by a factor of 1.8 on average, with 16 too high, and several off by over threefold. A magnet counted by a quarter of the sum of its two spins' resistances. Without the 4 pairs that mix most in those samples the mean factor was 1.6. Where two pairs' measurements differ by over 75%, it ordered them rightly 83% of the time. Through a layer of h-BN it was many orders of magnitude under the one measurement, whose transferred sheet may not have been in clean contact. We found no usable measurement for a conducting liner, a residue or a compound's join. As a second code, SIESTA with TBtrans repeated 88 of our smaller junctions in PBEsol, on the same structures and by the same formula. Of those, 53 had a liner or residue, and 81 were drawn at random. It gave no result on 2 more. It hadn't finished 2 more. Our DFT code's whole resistance differed from SIESTA's by a median 1.9%, and by at most 17%.", "adhesion": "Works of adhesion missed our lab check, on 12 similar pairs, nearly all with Cu. Clean cells at 0 K differed from the measurements, most of which were made hot, by 99% of their size on average (10 too high).", "our_tests_of_these_stacks": "In 12 stacks, longer leads with refined k-points moved the resistance by under 4%, but by 9% through graphene. In eight, denser k-points moved the work by under 1%. The structure is far less sure. Nearly tied forms have differed twofold in resistance. In ten such joins a repeat of 1.6 to 2 times the area, with nearly the same amount, changed the resistance by a median 11% and by up to 33%. It changed the work by a median 11% and by up to 43%, except that the weakest join's doubled. Those changes include any misses of the searches. In 12 drawn at random, a search of twice the effort from another seed ended over 0.01 J/m² lower twice and higher twice, by up to 0.09 J/m² (about 4% of a typical work). ", "limits": "A join with foreign atoms is in the lowest form that was found with the conductors' faces free to rearrange, and not as a process would leave it. Leads of one conductor are aligned or twinned, so their clean join has no ordinary grain boundary and little or no resistance, whereas two conductors' has its own. The repeat is too small for wide islands. Semilocal functionals can make an oxide or a halide conduct too well."}, "layers_in_r²SCAN": {"lower Mo": {"crystal": "bcc", "surface_cells": 14, "principal_strains_in_the_plane_percent": [-0.3, -1.3], "strain_along_the_normal_percent": 0.8}, "Cl": {"atoms": {"Cl": 7}, "atoms_per_nm2": 7.2, "range_of_their_heights_A": 3.29}, "upper Ru": {"crystal": "hcp", "surface_cells": 15, "principal_strains_in_the_plane_percent": [1.4, 0.3], "strain_along_the_normal_percent": -0.5, "least_angle_between_its_closest_rows_and_those_of_the_crystal_below_deg": 11}, "atoms_added_to_the_lower_and_the_upper_lead's_perfect_face": [1, 3]}, "resistance": {"by_method": {"r²SCAN": {"specific_resistance_fOhm_m2": 1.59, "conductance_per_fOhm_m2": 0.4324, "perfect_crystal's_ballistic_conductance_per_fOhm_m2": {"lower Mo": 1.18, "upper Ru": 1.67}, "percent_of_channels_reflected": {"lower Mo": 63.3, "upper Ru": 74.1}, "percent_that_must_reflect_for_want_of_a_channel_at_the_same_wavevector_of_this_cell": {"lower Mo": 0.0, "upper Ru": 29.0}, "change_in_the_resistance_on_every_other_k_point_percent": -0.4}, "PBEsol": {"specific_resistance_fOhm_m2": 1.52, "conductance_per_fOhm_m2": 0.4491, "perfect_crystal's_ballistic_conductance_per_fOhm_m2": {"lower Mo": 1.22, "upper Ru": 1.66}, "percent_of_channels_reflected": {"lower Mo": 63.2, "upper Ru": 72.9}, "percent_that_must_reflect_for_want_of_a_channel_at_the_same_wavevector_of_this_cell": {"lower Mo": 0.0, "upper Ru": 26.0}, "change_in_the_resistance_on_every_other_k_point_percent": -0.5}, "LAK": {"specific_resistance_fOhm_m2": 1.68, "conductance_per_fOhm_m2": 0.4142, "perfect_crystal's_ballistic_conductance_per_fOhm_m2": {"lower Mo": 1.14, "upper Ru": 1.68}, "percent_of_channels_reflected": {"lower Mo": 63.6, "upper Ru": 75.3}, "percent_that_must_reflect_for_want_of_a_channel_at_the_same_wavevector_of_this_cell": {"lower Mo": 0.0, "upper Ru": 32.0}, "change_in_the_resistance_on_every_other_k_point_percent": -0.4}}, "range_across_methods_as_percent_of_their_mean": 10.2, "what_it_adds_to_a_via_of_10_by_10_nm_in_r²SCAN_ohm": 15.9}, "adhesion": {"the weakest cut": {"work_of_separation_J_m2": {"r²SCAN": 2.04, "PBEsol": 2.33, "RPBE": 1.4}, "Cl_atoms_on_each_half": {"lower": 4, "upper": 3}, "outer_layers_of_each_relaxed_half_ending_at_its_face": {"lower": "14 Mo / 9 Mo / 1 Cl / 3 Cl", "upper": "15 Ru / 6 Mo + 3 Ru / 3 Cl"}, "work_functions_of_the_parted_faces_in_r²SCAN_eV": {"lower half": 4.67, "upper half": 4.76}}}, "other_low_forms": [{"r²SCAN_energy_over_the_given_form_J_m2": 0.048, "atoms_added_to_the_lower_and_the_upper_lead's_perfect_face": [5, 0], "r²SCAN_specific_resistance_fOhm_m2": 1.35}, {"r²SCAN_energy_over_the_given_form_J_m2": 0.055, "atoms_added_to_the_lower_and_the_upper_lead's_perfect_face": [4, 0], "r²SCAN_specific_resistance_fOhm_m2": 1.45}], "with_copper_for_comparison": {"Cu(111) | about 7.5 Cl atoms per nm² | Cu(111)": {"specific_resistance_fOhm_m2": {"r²SCAN": 3.69, "PBEsol": 2.92, "LAK": 4.34}, "work_of_separation_J_m2": {"r²SCAN": 0.26, "PBEsol": 0.26}}}, "bonds_and_charges_in_r²SCAN": {"Cl": {"its_atoms": {"Cl": {"atoms": 7, "mean_bader_charge_e": -0.6}}, "their_neighbours": {"Cl-Cl": {"shortest_A": 3.0}, "Cl-Mo": {"shortest_A": 2.35, "within_2.96_A": {"for_each_atom": 2.4, "mean_A": 2.5}}, "Cl-Ru": {"shortest_A": 2.41, "within_2.96_A": {"for_each_atom": 0.6, "mean_A": 2.48}}}, "the_leads'_atoms_within_its_range_of_heights": {"Mo": {"atoms": 15, "mean_bader_charge_e": 0.33}, "Ru": {"atoms": 3, "mean_bader_charge_e": -0.45}}, "the_leads'_atoms_that_it_touches_beyond_that_range": {"Mo": {"atoms": 5, "mean_bader_charge_e": 0.17}, "Ru": {"atoms": 4, "mean_bader_charge_e": 0.08}}}, "the leads' deeper relaxed planes": {"lower Mo": {"Mo": {"atoms": 23, "mean_bader_charge_e": 0.03}}, "upper Ru": {"Ru": {"atoms": 30, "mean_bader_charge_e": 0.01}}}, "net_bader_charge_e_per_nm2": {"Cl": -4.4}}, "notes": ["From the bottom up, the repeat's layers of atoms around the Cl are 14 Mo / 14 Mo / 9 Mo + 2 Cl / 3 Cl / 6 Mo + 3 Ru + 2 Cl (over 0.8 Å) / 15 Ru / 15 Ru, with 2.2, 2.2, 1.2, 1.3, 2.2 and 2.1 Å between their mean heights. The plane there that the fewest bonds between the leads' atoms cross has 47% as many as in the lower crystal, counting a bond as fading from 2.77 to 3.1 Å."], "structure": {"about": "The relaxed slab. Its first 28 atoms and its next 30 are perfect crystal, which the lower and the upper lead continue.", "cell_A": [[8.1493, 0.0, 0.0], [1.434, 11.8575, 0.0], [0.0, 0.0, 36.0]], "atoms_A": [["Mo", 6.026, 1.694, 8.745], ["Mo", 6.915, 4.235, 8.745], ["Mo", 7.805, 6.776, 8.745], ["Mo", 8.694, 9.317, 8.745], ["Mo", 0.0, 0.0, 8.745], ["Mo", 0.889, 2.541, 8.745], ["Mo", 1.779, 5.082, 8.745], ["Mo", 2.668, 7.623, 8.745], ["Mo", 3.558, 10.164, 8.745], ["Mo", 3.013, 0.847, 8.745], ["Mo", 3.902, 3.388, 8.745], ["Mo", 4.792, 5.929, 8.745], ["Mo", 5.681, 8.47, 8.745], ["Mo", 6.57, 11.011, 8.745], ["Mo", 7.532, 2.117, 6.5], ["Mo", 8.422, 4.658, 6.5], ["Mo", 1.162, 7.199, 6.5], ["Mo", 2.051, 9.74, 6.5], ["Mo", 1.506, 0.423, 6.5], ["Mo", 2.396, 2.964, 6.5], ["Mo", 3.285, 5.505, 6.5], ["Mo", 4.175, 8.046, 6.5], ["Mo", 5.064, 10.587, 6.5], ["Mo", 4.519, 1.27, 6.5], ["Mo", 5.409, 3.811, 6.5], ["Mo", 6.298, 6.352, 6.5], ["Mo", 7.187, 8.893, 6.5], ["Mo", 8.077, 11.434, 6.5], ["Ru", 4.42, 4.715, 26.394], ["Ru", 1.704, 4.715, 26.394], ["Ru", 7.136, 4.715, 26.394], ["Ru", 5.793, 7.087, 26.394], ["Ru", 3.077, 7.087, 26.394], ["Ru", 8.51, 7.087, 26.394], ["Ru", 7.167, 9.458, 26.394], ["Ru", 4.45, 9.458, 26.394], ["Ru", 1.734, 9.458, 26.394], ["Ru", 8.54, 11.83, 26.394], ["Ru", 5.824, 11.83, 26.394], ["Ru", 3.107, 11.83, 26.394], ["Ru", 0.33, 2.344, 26.394], ["Ru", 5.763, 2.344, 26.394], ["Ru", 3.047, 2.344, 26.394], ["Ru", 3.059, 3.922, 28.516], ["Ru", 8.492, 3.922, 28.516], ["Ru", 5.775, 3.922, 28.516], ["Ru", 4.432, 6.293, 28.516], ["Ru", 1.716, 6.293, 28.516], ["Ru", 7.149, 6.293, 28.516], ["Ru", 5.806, 8.665, 28.516], ["Ru", 3.089, 8.665, 28.516], ["Ru", 8.522, 8.665, 28.516], ["Ru", 7.179, 11.036, 28.516], ["Ru", 4.463, 11.036, 28.516], ["Ru", 1.746, 11.036, 28.516], ["Ru", 7.119, 1.55, 28.516], ["Ru", 4.402, 1.55, 28.516], ["Ru", 1.686, 1.55, 28.516], ["Mo", 7.004, 4.619, 17.861], ["Mo", 1.72, 4.67, 17.809], ["Mo", 8.358, 6.968, 17.947], ["Mo", 3.275, 5.403, 15.508], ["Mo", 2.261, 2.837, 15.43], ["Mo", 7.386, 2.178, 15.428], ["Mo", 3.238, 2.326, 17.956], ["Mo", 6.257, 6.336, 15.498], ["Mo", 1.273, 7.038, 15.457], ["Mo", 5.365, 3.762, 15.504], ["Mo", 3.04, 7.085, 17.912], ["Mo", 8.401, 4.656, 15.486], ["Mo", 4.55, 1.332, 15.337], ["Mo", 3.0, 0.883, 13.17], ["Mo", 3.88, 3.39, 13.209], ["Mo", 4.792, 5.895, 13.252], ["Mo", 5.746, 8.4, 13.254], ["Mo", 6.53, 11.025, 13.141], ["Mo", 5.996, 1.688, 13.196], ["Mo", 6.907, 4.242, 13.224], ["Mo", 7.824, 6.789, 13.247], ["Mo", 8.764, 9.278, 13.204], ["Mo", 8.107, 0.118, 13.108], ["Mo", 0.859, 2.531, 13.239], ["Mo", 1.777, 5.033, 13.235], ["Mo", 2.703, 7.563, 13.297], ["Mo", 3.602, 10.136, 13.278], ["Mo", 4.501, 1.275, 10.977], ["Mo", 5.397, 3.816, 10.981], ["Mo", 6.307, 6.351, 10.998], ["Mo", 7.207, 8.878, 10.994], ["Mo", 8.083, 11.435, 10.985], ["Mo", 7.507, 2.147, 10.945], ["Mo", 8.42, 4.662, 10.998], ["Mo", 1.181, 7.183, 10.992], ["Mo", 2.054, 9.715, 11.028], ["Mo", 1.493, 0.41, 10.995], ["Mo", 2.382, 2.968, 10.975], ["Mo", 3.289, 5.512, 10.996], ["Mo", 4.197, 8.049, 11.037], ["Mo", 5.083, 10.571, 10.996], ["Ru", 3.043, 3.922, 20.011], ["Ru", 5.766, 3.915, 20.057], ["Ru", 4.41, 6.288, 20.019], ["Ru", 1.698, 6.278, 20.007], ["Ru", 7.127, 6.283, 20.045], ["Ru", 5.826, 8.672, 20.044], ["Ru", 3.071, 8.735, 20.006], ["Ru", 8.541, 8.685, 20.052], ["Ru", 7.204, 11.028, 20.129], ["Ru", 4.482, 11.059, 20.128], ["Ru", 1.735, 11.048, 20.107], ["Ru", 7.177, 1.518, 20.023], ["Ru", 4.42, 1.524, 20.069], ["Ru", 1.678, 1.518, 20.014], ["Ru", 4.402, 4.729, 22.177], ["Ru", 1.687, 4.712, 22.145], ["Ru", 7.142, 4.708, 22.142], ["Ru", 5.774, 7.098, 22.154], ["Ru", 3.078, 7.107, 22.116], ["Ru", 8.505, 7.104, 22.145], ["Ru", 7.175, 9.44, 22.148], ["Ru", 4.452, 9.446, 22.139], ["Ru", 1.737, 9.454, 22.145], ["Ru", 8.56, 11.83, 22.149], ["Ru", 5.824, 11.825, 22.166], ["Ru", 3.099, 11.83, 22.148], ["Ru", 0.341, 2.355, 22.152], ["Ru", 5.781, 2.34, 22.149], ["Ru", 3.04, 2.344, 22.14], ["Ru", 3.056, 3.925, 24.283], ["Ru", 8.491, 3.925, 24.285], ["Ru", 5.774, 3.927, 24.285], ["Ru", 4.429, 6.298, 24.281], ["Ru", 1.716, 6.293, 24.278], ["Ru", 7.145, 6.29, 24.278], ["Ru", 5.804, 8.656, 24.287], ["Ru", 3.087, 8.662, 24.282], ["Ru", 8.528, 8.663, 24.287], ["Ru", 7.187, 11.039, 24.28], ["Ru", 4.461, 11.038, 24.28], ["Ru", 1.747, 11.031, 24.285], ["Ru", 7.124, 1.555, 24.277], ["Ru", 4.405, 1.554, 24.27], ["Ru", 1.691, 1.553, 24.273], ["Cl", 8.148, 8.881, 16.568], ["Cl", 6.404, 0.231, 16.656], ["Cl", 1.855, 10.597, 14.96], ["Cl", 5.883, 10.295, 18.255], ["Cl", 2.425, 0.55, 16.526], ["Cl", 5.428, 10.025, 15.163], ["Ru", 8.483, 3.915, 19.972], ["Ru", 4.373, 4.756, 17.908], ["Ru", 0.447, 2.461, 17.743], ["Mo", 4.201, 7.924, 15.519], ["Mo", 5.847, 2.265, 17.932], ["Ru", 5.711, 6.991, 17.861], ["Cl", 3.074, 9.423, 17.461]]}, "run_times": ["r²SCAN relaxation of a bulk crystal, in our DFT code, 2 runs (1 to 2 atoms): 4 to 7 s each on 8 vCPUs (AMD EPYC).", "r²SCAN relaxation of the bulk crystals on their common plane lattice, in our DFT code (2 atoms): 42 s on 16 vCPUs (Intel Xeon 6975P-C).", "search for the stack's forms with the learned potentials PET-MAD-XS and PET-MAD, 10 runs (156 to 158 atoms): 1,696 to 7,084 s each on 16 vCPUs (AMD EPYC).", "r²SCAN relaxation of the stack, in our DFT code, 12 runs (155 to 158 atoms): 531 to 1,866 s each on 32 vCPUs (AMD EPYC, Intel Xeon).", "r²SCAN single point of a strained bulk crystal, in our DFT code, 2 runs (1 to 2 atoms): 43 to 63 s each on 16 vCPUs (AMD EPYC 9755, Intel Xeon 6975P-C).", "r²SCAN single point, in our DFT code, 3 runs (156 to 157 atoms): 2,032 to 3,304 s each on 32 vCPUs (AMD EPYC, Intel Xeon).", "search for the weakest cut with the learned potentials PET-MAD-XS and PET-MAD, 2 runs (156 atoms): 381 to 484 s each on 16 vCPUs (AMD EPYC).", "r²SCAN relaxation of one of the parted halves, in our DFT code, 12 runs (68 to 88 atoms): 152 to 949 s each on 16 vCPUs (AMD EPYC, Intel Xeon).", "r²SCAN single point, in our DFT code (69 atoms): 1,104 s on 16 vCPUs (AMD EPYC).", "PBEsol relaxation of a bulk crystal, in our DFT code, 2 runs (1 to 2 atoms): 6 to 10 s each on 8 vCPUs (AMD EPYC).", "PBEsol single point, in our DFT code (69 atoms): 542 s on 16 vCPUs (AMD EPYC).", "RPBE relaxation of a bulk crystal, in our DFT code, 2 runs (1 to 2 atoms): 6 to 7 s each on 8 vCPUs (AMD EPYC).", "RPBE single point, in our DFT code (69 atoms): 385 s on 16 vCPUs (AMD EPYC).", "r²SCAN single point, in our DFT code, in which at least one calculation stopped for want of memory: 690 s on 16 vCPUs (Intel Xeon).", "r²SCAN single point, in our DFT code (87 atoms): 52 s on one H100.", "PBEsol single point, in our DFT code, in which at least one calculation stopped for want of memory: 685 s on 16 vCPUs (Intel Xeon).", "PBEsol single point, in our DFT code (87 atoms): 31 s on one H100.", "RPBE single point, in our DFT code, in which at least one calculation stopped for want of memory: 453 s on 16 vCPUs (Intel Xeon).", "RPBE single point, in our DFT code (87 atoms): 715 s on 32 vCPUs (Intel Xeon).", "PBEsol single point, in our DFT code (156 atoms): 1,675 s on 32 vCPUs (AMD EPYC 9755).", "RPBE single point, in our DFT code, in which at least one calculation stopped for want of memory: 1,142 s on 32 vCPUs (AMD EPYC 9755).", "RPBE single point, in our DFT code (156 atoms): 54 s on one H100.", "r²SCAN transmission in our DFT code, 3 runs (316 to 317 atoms): 208 to 213 s each on one H100.", "PBEsol transmission in our DFT code (316 atoms): 190 s on one H100.", "LAK transmission in our DFT code (316 atoms): 306 s on one H100."]}